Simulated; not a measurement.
{"formula": "Ga27As26N", "space_group": "F-43m", "property": "spin–orbit splittings at the band edges", "method": {"name": "r²SCAN with spin–orbit coupling", "program": "dft", "known_error": "In our tests on 11 semiconductors with no atom heavier than tellurium, r²SCAN's split-off energies were typically 5% under the measured ones (in Carrier and Wei, arXiv:cond-mat/0403409), while its gaps are usually too narrow, and its spin splittings have had only one test against measurement (Sakano et al., arXiv:1205.3005)."}, "notes": ["The bands, and so the gap, were made self-consistent with spin–orbit coupling, with no atom moved.", "But for a few atoms, the crystal's cell is nearly 27 copies of a smaller one. The smaller cell's bands and phonon branches are folded into this one's zone, so a gap may be direct, or a state or mode lie at Γ, only by that folding."], "caution": "Some of these results are doubtful; see the notes after them.", "values": {"r²SCAN_gap_without_the_coupling_eV": 0.17, "r²SCAN_gap_with_the_coupling_eV": 0.08, "valence_top_at": "Γ", "conduction_bottom_at": "Γ", "valence_spin_splitting_meV": 0, "conduction_spin_splitting_meV": 0, "conduction_spin_splitting_coefficient_α_eV_Å": "under 0.05"}, "structure": {"cell": {"a": 16.871}, "sites": [["Ga", "4a", 0, 0, 0], ["Ga", "16e", 0.3213, 0.3213, 0.3213], ["Ga", "16e", 0.6671, 0.6671, 0.6671], ["Ga", "24f", 0.3336, 0, 0], ["Ga", "48h", 0.1663, 0.1663, 0.0005], ["As", "16e", 0.5837, 0.5837, 0.5837], ["As", "16e", 0.9167, 0.9167, 0.9167], ["As", "24g", 0.5829, 0.25, 0.25], ["As", "48h", 0.0863, 0.0863, 0.2503], ["N", "4c", 0.25, 0.25, 0.25]], "relaxed_in": "r²SCAN", "starting_structure": "a calculated one from the Open Quantum Materials Database"}, "ground_state": {"method": "r²SCAN", "program": "dft", "energy_above_hull_meV_per_atom": 34, "magnetic_order": "none"}, "notes_on_the_results": {"notes": ["In so narrow a gap the coupling may have inverted the bands, which this calculation doesn't check.", "Without the coupling, the valence edge at Γ is a threefold level. With it, the edge there is fourfold, counting spins, and a twofold level lies 315 meV lower. That is large beside the gap at that point, which is 77 meV with the coupling and 175 meV without it. So the bands are near an inversion, and it isn't counted as a split-off energy.", "Without the coupling, the conduction edge isn't a threefold level that lies clear of the other bands, so it gets no split-off energy.", "Spins at the valence edge: the band's two branches lie within 1 meV of each other. At Γ the level is fourfold, or nearly, so no one linear coefficient describes it.", "Spins at the conduction edge: the band's two branches lie within 1 meV of each other. Near Γ they have no splitting that is linear in k, or one with a coefficient under 0.05 eV Å.", "The remaining notes are on the crystal's structure and ground state.", "In r²SCAN, a gap as narrow as this crystal's is often half the real one, or less."]}, "run_times": {"this_property": ["r²SCAN+SOC single point with band energies (54 atoms, 16 k-points, with a search for the band edges over many further k-points): 13 min on 16 vCPUs (Intel Xeon)."]}}